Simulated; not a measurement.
{"formula": "Ba4MgAg3", "space_group": "Pmm2", "property": "plasma frequency and Fermi velocity", "method": {"name": "r²SCAN", "program": "The DFT code and BoltzTraP2 26.3.1", "known_error": "In our tests on 28 metals, its plasma frequencies missed the measured ones by 13% in the median and were mostly too high, most of all in the magnets Fe and FeSn, at 1.7 and 2.6 times the measured."}, "notes": ["BoltzTraP2 interpolated the bands from 138 irreducible k-points. The sums over the Fermi surface are at 300 K, without spin–orbit coupling. The plasma frequency is Drude's, unscreened. All electrons are taken to have one mean free path λ, which isn't calculated. Correlations that make electrons heavier are left out."], "structure": {"cell": {"a": 4.802, "b": 4.987, "c": 12.849}, "sites": [["Ba", "1a", 0, 0, 0], ["Ba", "1b", 0, 0.5, 0.2633], ["Ba", "1c", 0.5, 0, 0.478], ["Ba", "1d", 0.5, 0.5, 0.7769], ["Mg", "1a", 0, 0, 0.687], ["Ag", "1b", 0, 0.5, 0.5686], ["Ag", "1c", 0.5, 0, 0.1941], ["Ag", "1d", 0.5, 0.5, 0.07]], "relaxed_in": "r²SCAN", "starting_structure": "a calculated one from the Alexandria database"}, "values": {"plasma_frequency_eV": 2.83, "rms_fermi_velocity_1e5_m_per_s": 4.05, "resistivity_times_mean_free_path_1e-16_ohm_m2": 26.8, "lowest_plasma_frequency_eV": 1.91, "highest_plasma_frequency_eV": 3.51, "resistivity_times_mean_free_path_along_best_axis_1e-16_ohm_m2": 18.3, "resistivity_times_mean_free_path_along_worst_axis_1e-16_ohm_m2": 59.7}, "ground_state": {"method": "r²SCAN", "program": "dft", "energy_above_hull_meV_per_atom": 28, "magnetic_order": "none"}, "notes_on_the_results": {"notes": ["The plasma frequency is 3.51 eV along b, 2.84 along a and 1.91 along c, with a root mean square of 2.83. On their own k-mesh, these sums have 0.72 states per eV and atom at the Fermi level.", "The resistivity times λ is 18.3 × 10⁻¹⁶ Ω m² along b, 24.6 along a and 59.7 along c, with a harmonic mean of 26.8."]}, "run_times": {"this_property": ["r²SCAN single point with band energies (8 atoms, 168 k-points, bands at 54 k-points): 27 s on 4 vCPUs (AMD EPYC).", "r²SCAN single point with band energies, 2 runs (8 atoms, 168 k-points): 17 s (bands at 138 k-points) and 28 s (bands at 320 k-points) on 16 vCPUs (AMD EPYC).", "BoltzTraP2, band interpolation and Boltzmann transport, 2 runs (8 atoms, 6 bands): 5 s (54 irreducible k-points) and 5 s (138 irreducible k-points) on 4 vCPUs (AMD EPYC).", "Together these used 14 vCPU-minutes."]}}